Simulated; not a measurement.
{"formula": "V2SiO4", "space_group": "Pnma", "property": "refractive index and optical absorption", "method": {"name": "r²SCAN+U by independent particles, moved to HSE06's gap, without excitons, local fields, phonons or spin–orbit coupling", "program": "dft", "known_error": "We have no test on magnets, and in our tests on 54 other crystals with direct gaps over 1.2 eV, it missed the refractive index measured below the gap by 3% on average."}, "notes": ["In a magnet one shift for all transitions is crude, and those within an ion's own shell, which colour many such crystals, are missing. Its magnetic order, with its orbitals, has less symmetry than the given structure, and so adds to any difference between polarisations. Domains, or warmth, would average that part out.", "The onsets share the error of HSE06's gap. In our tests on seven magnetic oxides of Ti or V, HSE06's gap was 0.9 to 2.2 eV wider than the measured one.", "The remaining notes are on the crystal's structure and ground state.", "A non-collinear magnetic order, of which none was calculated, may be lower.", "In our tests on oxides, the gap in r²SCAN with a U missed measured ones by 0.5 eV on average, and was about as often too wide as too narrow.", "r²SCAN+U can choose the wrong magnetic order, or give one to a crystal that really has none."], "caution": "The crystal's structure or ground state is in some doubt; see the notes after the results.", "values": {"refractive_index_at_long_wavelengths": 1.88, "electronic_permittivity": 3.52, "refractive_index_at_589_nm": 1.91, "refractive_index_at_589_nm_by_polarisation": {"along a": 1.89, "along b": 1.93, "along c": 1.92}, "birefringence_at_long_wavelengths": 0.031, "birefringence_at_589_nm": 0.037, "abbe_number": 32, "onset_of_direct_absorption_at_1_per_μm_eV": 3.97, "onset_above_band_gap_eV": 0.96, "onset_of_direct_absorption_at_10_per_μm_eV": 4.41, "direct_absorption_at_589_nm_per_μm": 0, "efficiency_of_an_ideal_solar_cell_0.5_μm_thick_by_direct_absorption_percent": 0.3}, "structure": {"cell": {"a": 10.484, "b": 6.075, "c": 4.862}, "sites": [["V", "4a", 0, 0, 0], ["V", "4c", 0.2274, 0.25, 0.494], ["Si", "4c", 0.4053, 0.25, 0.928], ["O", "4c", 0.05, 0.25, 0.7067], ["O", "4c", 0.405, 0.25, 0.2605], ["O", "8d", 0.1614, 0.5363, 0.2786]], "relaxed_in": "r²SCAN+U (U = 1 eV on V)", "starting_structure": "a calculated one from the Alexandria database"}, "ground_state": {"method": "r²SCAN+U", "program": "dft", "energy_above_hull_meV_per_atom": 26, "magnetic_order": "antiferromagnetic", "kind_of_order_is_decided_in_this_method": false}, "notes_on_the_results": {"notes": ["Every transition is moved up by 0.86 eV, which makes the least direct gap 3.14 eV, as in HSE06. The band gap in HSE06 is 3.01 eV, and without phonons nothing is absorbed between the two.", "The transition across r²SCAN+U's least direct gap, at Γ, is forbidden or nearly so: its Kane energy 2|p|²/m is under 0.01 eV. No transition at that point up to 3.0 eV higher has a mean Kane energy of 1 eV.", "Direct absorption that is under 1 per μm, but can still matter in a thick piece, begins at the least direct gap of 3.14 eV.", "The polarisations' onsets lie close together: their spread, from where one reaches 1 per μm to where all do, is 0.06 eV.", "Up to 10 eV, the mean ε₂, smoothed, has a peak of 1.7 at 5.4 eV.", "Sunlight (AM1.5G) offers 1.8 mA/cm² above the band gap of 3.01 eV, of which a film 500 nm thick on a mirror, with no reflection at its front, absorbs 0.1 by direct transitions. With only the radiative loss of a perfect absorber with that gap, a film's efficiency would be 0.3%.", "The remaining notes are on the crystal's structure and ground state.", "The crystal lies 26 meV per atom above another structure of this formula, one from the Materials Project in space group Fd-3m.", "The magnetic order is undecided, since the lowest states are too close to rank with confidence.", "In its magnetic order, a distortion shifts atoms by up to 0.03 Å, which is averaged out in the structure that is given."]}, "run_times": {"this_property": ["HSE06 single point with band energies (28 atoms, 30 k-points, bands at 3 k-points, spin-polarised): 5.3 min on 16 vCPUs (AMD EPYC).", "r²SCAN+U single point with independent-particle optics, 2 runs (28 atoms, 120 k-points, spin-polarised): 85 s (1 k-point for the optics, 78 empty bands) and 29 min (113 empty bands) on 16 vCPUs (AMD EPYC).", "Together these used 9.5 vCPU-hours."]}}